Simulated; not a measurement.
{"formula": "NaCr3O8", "space_group": "C2/m", "property": "lattice thermal conductivity", "of": {"temperature_K": 300}, "method": {"name": "the phonons' Boltzmann equation with three-phonon, four-phonon and isotope scattering but none by spins, and wave-like tunnelling between branches, on forces from r²SCAN+U", "program": "The DFT code, phono3py 4.13 and FourPhonon 1.3, with our own scripts for the force constants", "known_error": "In our test of r²SCAN near 300 K on 44 crystals that are bonded in three dimensions, it lay typically 13% above single crystals' measured values and 50% above polycrystals', and one in ten was off by a factor of 2. None of those was a metal or a magnet, or held hydrogen."}, "notes": ["The crystal is taken as perfectly ordered, and any mixing of its elements on one kind of site, as in a solid solution, would usually lower the conductivity, and greatly if their masses differ widely.", "The conductivity is a mean over directions, for the perfect lattice as it is at 0 K, whether or not that survives to this temperature.", "The force constants were fitted to the forces in 58 randomly displaced supercells, with Born charges found by perturbation theory with PBEsol+U, on the crystal as relaxed in that, with a U of 2.8 eV on Cr.", "The strongest bonds set the cubic forces' share, which says little of a loosely held atom.", "The carriers' medians are weighted by the heat that each mode carries, and that of the free path needn't be the product of the other two. These medians follow whichever modes still carry the heat, so more scattering can raise them.", "The carriers' speed along a direction is only its part that way, and the figures that name no direction are of the mean.", "Branches are counted from the lowest at each wavevector.", "The phonons' mesh has 630 wavevectors, and a listed mode's share of the heat is that of all its equivalent wavevectors together. The modes nearest Γ also stand for the longer waves that the mesh misses, so their shares, and those of the lowest frequencies, depend on the mesh. The four-phonon rates are sampled at random, so the lifetime and share of a mode that is scattered mostly that way can be far off.", "Tunnelling between branches is in the conductivity, and is left out of the shares of the heat and of the medians.", "An element's sites are numbered in the order in which the structure lists them.", "The heat capacity and the diffusivity too are the vibrations' alone.", "Wavevectors q are in the reciprocal axes of the conventional cell.", "The remaining notes are on the crystal's structure and ground state.", "In our tests on oxides, the gap in r²SCAN with a U missed measured ones by 0.5 eV on average, and was about as often too wide as too narrow.", "r²SCAN+U can choose the wrong magnetic order, or give one to a crystal that really has none."], "structure": {"cell": {"a": 8.458, "b": 5.468, "c": 6.801, "beta": 89.5}, "sites": [["Na", "2a", 0, 0, 0], ["Cr", "2c", 0, 0, 0.5], ["Cr", "4i", 0.3608, 0, 0.274], ["O", "4i", 0.2263, 0, 0.4481], ["O", "4i", 0.2811, 0, 0.0637], ["O", "8j", 0.0274, 0.2478, 0.7061]], "relaxed_in": "r²SCAN+U (U = 1 eV on Cr)", "starting_structure": "a calculated one from the Materials Project"}, "values": {"conductivity_W_per_m_K": 2.5, "conductivity_by_axis_W_per_m_K": {"a": 1.9, "b": 4.4, "c": 1.3}, "principal_conductivities_W_per_m_K": [1.2, 2.0, 4.4], "isotopically_pure_conductivity_W_per_m_K": 2.5, "conductivity_in_100_nm_grains_W_per_m_K": 2.2, "conductivity_by_axis_within_one_100_nm_grain_W_per_m_K": {"a": 1.7, "b": 3.7, "c": 1.2}, "frequency_below_which_heat_is_carried_in_100_nm_grains_cm-1": {"50%": 84, "90%": 316}, "percent_of_heat_by_the_lowest_three_branches_in_100_nm_grains": 60, "lattice_thermal_diffusivity_mm2_per_s": 1.1, "isochoric_heat_capacity_MJ_per_m3_K": 2.27, "heat_carriers": {"median_free_path_nm": 6.9, "median_speed_km_per_s": 2.7, "median_lifetime_ps": 2.5, "percent_of_heat_capacity_that_carries_half_the_heat": 2.0}, "heat_carriers_along_the_best_direction": {"median_speed_km_per_s": 2.8, "median_lifetime_ps": 3.1, "percent_of_heat_capacity_that_carries_half_the_heat": 0.97}, "heat_carriers_along_the_worst_direction": {"median_speed_km_per_s": 1.4, "median_lifetime_ps": 2.3, "percent_of_heat_capacity_that_carries_half_the_heat": 1.4}, "frequency_below_which_heat_is_carried_cm-1": {"50%": 71, "90%": 293}, "percent_of_heat_by_frequency_cm-1": {"0 to 50": 28, "50 to 100": 36, "100 to 150": 13, "150 to 200": 6, "200 to 250": 4, "250 to 300": 3, "300 to 350": 3, "350 to 400": 2, "over 400": 5}, "percent_of_heat_by_branch": {"1": 16, "2": 20, "3": 30, "4": 6, "5": 3, "6": 2, "7 to 36": 23}, "modes_that_carry_the_most_heat": [{"branch": 3, "at": "q = (0, 1/9, 0)", "equivalent_wavevectors": 2, "frequency_cm-1": 48, "speed_km_per_s": 6.9, "lifetime_ps": 18, "percent_of_heat": 5.7}, {"branch": 3, "at": "q = (1/5, 1/9, 0)", "equivalent_wavevectors": 4, "frequency_cm-1": 62, "speed_km_per_s": 6.3, "lifetime_ps": 6.3, "percent_of_heat": 3.1}, {"branch": 3, "at": "q = (0, 1/9, 1/7)", "equivalent_wavevectors": 4, "frequency_cm-1": 58, "speed_km_per_s": 6.1, "lifetime_ps": 6.4, "percent_of_heat": 2.8}, {"branch": 3, "at": "q = (1/5, 1/9, −1/7)", "equivalent_wavevectors": 4, "frequency_cm-1": 62, "speed_km_per_s": 5.5, "lifetime_ps": 5.4, "percent_of_heat": 1.9}, {"branch": 3, "at": "q = (0, 0, 1/7)", "equivalent_wavevectors": 2, "frequency_cm-1": 26, "speed_km_per_s": 3.7, "lifetime_ps": 18, "percent_of_heat": 1.7}, {"branch": 1, "at": "q = (0, 1/9, 0)", "equivalent_wavevectors": 2, "frequency_cm-1": 21, "speed_km_per_s": 3.1, "lifetime_ps": 26, "percent_of_heat": 1.7}, {"branch": 2, "at": "q = (1/5, 0, 0)", "equivalent_wavevectors": 2, "frequency_cm-1": 26, "speed_km_per_s": 3.3, "lifetime_ps": 19, "percent_of_heat": 1.6}, {"branch": 3, "at": "q = (1/5, 1/9, 1/7)", "equivalent_wavevectors": 4, "frequency_cm-1": 70, "speed_km_per_s": 5.3, "lifetime_ps": 3.9, "percent_of_heat": 1.2}], "heat_capacity_weighted_anharmonic_linewidth_percent_of_frequency": 3.5, "cubic_forces_at_classical_thermal_displacements_percent_of_harmonic": 14, "four_phonon_percent_of_heat_carrying_phonons_scattering": 23, "tunnelling_percent_of_conductivity": 14}, "ground_state": {"method": "r²SCAN+U", "program": "dft", "energy_above_hull_meV_per_atom": 0, "magnetic_order": "antiferromagnetic"}, "notes_on_the_results": {"notes": ["The direction of the lowest principal value lies 21° from c.", "The forces are those of the antiferromagnetic state that was calculated, at 0 K. Its spins then have less symmetry than the crystal, so the fit averages the force constants over their domains, and misses the harmonic forces by 0.3%. Heat that the spins carry is left out, and so is their scattering of phonons. That scattering would lower the lattice's part, above all where the spins are disordered. In our test at 300 K, MnF₂, MnO and MnTe, and NiO and Fe₂O₃ with a U, came out at 0.7 to 1.4 times their measured conductivities, but Cr₂O₃ at 3.4 times.", "The conductivity would be 35% higher without four-phonon scattering, and 2% lower in the relaxation-time approximation.", "Our own correction for the longest sound waves, which phono3py's mesh samples poorly, gives 10% of the conductivity.", "The grains' walls are taken to scatter every phonon. The conductivity in grains includes 0.36 W/(m K) of tunnelling, which was calculated again with the walls' scattering added to the modes' widths. The values by axis within one grain include tunnelling.", "Tunnelling isn't calculated again for the mean values without four-phonon scattering and with one isotope of each element, but is held at 0.36 W/(m K).", "By the fitted force constants, the lowest optical mode at Γ is 118 cm⁻¹, moving the atoms mostly along b, with 66% of its kinetic energy on Na and 32% on O (18% on O2 and 13% on O3); and the lowest mode of the waves that double the cell, at q = (1, 0, 1/2), is 42 cm⁻¹, with 54% of its kinetic energy on O (45% on O3), 34% on Na and 11% on Cr (11% on Cr2). A mode can be low because its atoms are heavy, so these shares needn't show which atom is held most loosely.", "A separate calculation of its harmonic spectrum, by frozen waves, found no imaginary mode at its own wavevectors."]}, "run_times": {"this_property": ["Drawing of randomly displaced supercells: 2 s on 4 vCPUs (Intel Xeon).", "r²SCAN+U single point, 62 runs (spin-polarised): from 20 s (72 atoms, 2×2×2 k-mesh) to 1.7 min (120 atoms, 9 k-points) on 16 vCPUs (AMD EPYC), summing to 54 min.", "PBEsol+U single point, 2 runs (24 atoms, spin-polarised): 8 s (36 k-points) and 17 s (140 k-points) on 16 vCPUs (AMD EPYC).", "PBEsol+U relaxation (24 atoms, 36 k-points, spin-polarised, 6 steps): 16 s on 16 vCPUs (AMD EPYC).", "PBEsol+U single point with band energies, 3 runs (24 atoms, 140 k-points, spin-polarised): from 13 s (bands at 34 k-points) to 30 s (bands at 102 k-points) on 16 vCPUs (AMD EPYC), summing to 66 s.", "PBEsol+U DFPT permittivity and Born charges with their ground state (24 atoms, 54 k-points, further k-points of its own for the field's response, spin-polarised): 62 s on 16 vCPUs (AMD EPYC).", "phono3py and FourPhonon, phonon Boltzmann transport with three-phonon scattering and randomly sampled four-phonon processes, after a fit of force constants to given forces (12 atoms, 630 three-phonon q-points): 6.3 min on 16 vCPUs (AMD EPYC).", "Together these used 17 vCPU-hours."]}}